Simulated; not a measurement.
{"formula": "C8H8O5", "space_group": "P-1", "property": "electric field gradients and quadrupole couplings", "method": {"name": "r²SCAN+rVV10", "program": "dft", "known_error": "In our tests on 74 crystals, 83 quadrupole couplings of various elements lay typically 10% from the measured ones, and within 25% four times in five, though small ones can be far off."}, "notes": ["The gradients are for atoms at rest. Vzz is the tensor's principal value of largest size. A coupling is the size of eQVzz/h, for the isotope's tabulated quadrupole moment Q (Stone, IAEA, INDC(NDS)-0833, 2021). A site's number counts its element's sites in the structure's order.", "Our tests had no ²H. Where water or a CH₃, NH₃ or NH₄ group turns, a measured coupling is an average, and can be far smaller.", "The remaining notes are on the crystal's structure and ground state.", "In a crystal of molecules, the gap in r²SCAN+rVV10 was typically 35 to 45% narrower than by G₀W₀ in our tests."], "caution": "Some of these results are doubtful; see the notes after them.", "structure": {"cell": {"a": 6.804, "b": 7.38, "c": 8.944, "alpha": 110.98, "beta": 92.89, "gamma": 110.36}, "sites": [["C", "2i", 0.0691, 0.384, 0.1533], ["C", "2i", 0.1413, 0.7046, 0.3306], ["C", "2i", 0.1541, 0.3933, 0.2985], ["C", "2i", 0.1751, 0.209, 0.3147], ["C", "2i", 0.2021, 0.6053, 0.4154], ["C", "2i", 0.2939, 0.7038, 0.5895], ["C", "2i", 0.4058, 0.0165, 0.8301], ["C", "2i", 0.4167, 0.2372, 0.8781], ["H", "2i", 0.0104, 0.2593, 0.0324], ["H", "2i", 0.1474, 0.8623, 0.3643], ["H", "2i", 0.2576, 0.2366, 0.8548], ["H", "2i", 0.2852, 0.3749, 0.5473], ["H", "2i", 0.3005, 0.9337, 0.8934], ["H", "2i", 0.4373, 0.9889, 0.1494], ["H", "2i", 0.4848, 0.3257, 1.0086], ["H", "2i", 0.4826, 0.6832, 0.1891], ["O", "2i", 0.0609, 0.5715, 0.1723], ["O", "2i", 0.1252, 0.0419, 0.1969], ["O", "2i", 0.2476, 0.2281, 0.4624], ["O", "2i", 0.3166, 0.9028, 0.6558], ["O", "2i", 0.343, 0.6123, 0.6671]], "relaxed_in": "r²SCAN+rVV10", "starting_structure": "a measured one from the Crystallography Open Database"}, "values": {"sites": {"C1": {"Vzz_1e21_V_per_m2": -3.93, "asymmetry": 0.42}, "C2": {"Vzz_1e21_V_per_m2": -4.05, "asymmetry": 0.33}, "C3": {"Vzz_1e21_V_per_m2": -1.06, "asymmetry": 0.86}, "C4": {"Vzz_1e21_V_per_m2": 3.26, "asymmetry": 0.83}, "C5": {"Vzz_1e21_V_per_m2": -0.96, "asymmetry": 0.76}, "C6": {"Vzz_1e21_V_per_m2": 3.22, "asymmetry": 0.87}, "C7": {"Vzz_1e21_V_per_m2": 5.36, "asymmetry": 0.09}, "C8": {"Vzz_1e21_V_per_m2": 0.78, "asymmetry": 0.24}, "H1": {"Vzz_1e21_V_per_m2": 2.77, "asymmetry": 0.07, "isotope": "2H", "quadrupole_coupling_size_MHz": 0.191, "highest_NQR_line_MHz": 0.147}, "H2": {"Vzz_1e21_V_per_m2": 2.8, "asymmetry": 0.08, "isotope": "2H", "quadrupole_coupling_size_MHz": 0.194, "highest_NQR_line_MHz": 0.149}, "H3": {"Vzz_1e21_V_per_m2": 2.8, "asymmetry": 0.02, "isotope": "2H", "quadrupole_coupling_size_MHz": 0.194, "highest_NQR_line_MHz": 0.146}, "H4": {"Vzz_1e21_V_per_m2": 2.39, "asymmetry": 0.19, "isotope": "2H", "quadrupole_coupling_size_MHz": 0.165, "highest_NQR_line_MHz": 0.132}, "H5": {"Vzz_1e21_V_per_m2": 2.71, "asymmetry": 0.09, "isotope": "2H", "quadrupole_coupling_size_MHz": 0.187, "highest_NQR_line_MHz": 0.145}, "H6": {"Vzz_1e21_V_per_m2": 2.62, "asymmetry": 0.09, "isotope": "2H", "quadrupole_coupling_size_MHz": 0.181, "highest_NQR_line_MHz": 0.14}, "H7": {"Vzz_1e21_V_per_m2": 2.78, "asymmetry": 0.03, "isotope": "2H", "quadrupole_coupling_size_MHz": 0.192, "highest_NQR_line_MHz": 0.146}, "H8": {"Vzz_1e21_V_per_m2": 2.83, "asymmetry": 0.03, "isotope": "2H", "quadrupole_coupling_size_MHz": 0.196, "highest_NQR_line_MHz": 0.148}, "O1": {"Vzz_1e21_V_per_m2": 12.8, "asymmetry": 0.19, "Vzz_axis": "at 36° to its shortest bond (to C)", "isotope": "17O", "quadrupole_coupling_size_MHz": 7.92, "highest_NQR_line_MHz": 2.36}, "O2": {"Vzz_1e21_V_per_m2": -14.6, "asymmetry": 0.16, "Vzz_axis": "at 90° to its shortest bond (to C)", "isotope": "17O", "quadrupole_coupling_size_MHz": 9.04, "highest_NQR_line_MHz": 2.7}, "O3": {"Vzz_1e21_V_per_m2": 12.6, "asymmetry": 0.24, "Vzz_axis": "at 46° to the line to its nearest atom, an H", "isotope": "17O", "quadrupole_coupling_size_MHz": 7.81, "highest_NQR_line_MHz": 2.32}, "O4": {"Vzz_1e21_V_per_m2": 15.0, "asymmetry": 0.31, "Vzz_axis": "at 31° to its shortest bond (to C)", "isotope": "17O", "quadrupole_coupling_size_MHz": 9.27, "highest_NQR_line_MHz": 2.73}, "O5": {"Vzz_1e21_V_per_m2": -12.8, "asymmetry": 0.37, "Vzz_axis": "at 86° to its shortest bond (to C)", "isotope": "17O", "quadrupole_coupling_size_MHz": 7.93, "highest_NQR_line_MHz": 2.32}}}, "ground_state": {"method": "r²SCAN+rVV10", "program": "dft", "energy_above_hull_meV_per_atom": 225, "magnetic_order": "none"}, "notes_on_the_results": {"notes": ["By Löwdin's projections, O2's p orbital along the axis of Vzz holds 1.82 electrons, and the two across it 1.48 each on average; O4's p orbital along the axis of Vzz holds 1.28 electrons, and the two across it 1.70 each on average; O5's p orbital along the axis of Vzz holds 1.79 electrons, and the two across it 1.50 each on average. These counts move charge from anions to cations, so they compare only between sites with like neighbours, and to about 0.03 electron. In our tests such counts followed large changes of a gradient, but not always those of about 10%.", "Where the asymmetry is near 1, Vzz's sign and axis say little.", "The remaining notes are on the crystal's structure and ground state.", "Its volume ends 6% smaller than in the measured structure from which it began. The calculation leaves out thermal and zero-point expansion."]}, "run_times": {"this_property": ["r²SCAN+rVV10 single point with electric field gradients (42 atoms, 120 k-points): 17 s on 16 vCPUs (AMD EPYC).", "r²SCAN+rVV10 single point (42 atoms, 120 k-points): 32 s on 16 vCPUs (Intel Xeon).", "Together these used 13 vCPU-minutes."]}}